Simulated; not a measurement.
{"title": "Ga(CH₃)₃(g) → Ga(CH₃)₂* + CH₃*, at two bonded surface atoms (bare Ga and bare N) on Al₀.₅Ga₀.₅N(10-10)", "sort": "dissociative adsorption", "process": "epitaxy on Al₀.₅Ga₀.₅N from the vapour, or its doping, pretreatment or contamination", "equation": "Ga(CH₃)₃(g) → Ga(CH₃)₂* + CH₃*", "surface": "Al₀.₅Ga₀.₅N(10-10): the unreconstructed m-plane. It is clean. The site is two bonded surface atoms (Ga and N), which are bare. In the equation, * marks a group on the surface.", "molecules": ["trimethylgallium"], "series": [{"series": "dissociative adsorption, as the crystal changes (reaction: Ga(CH₃)₃(g) → Ga(CH₃)₂* + CH₃*; face: (10-10); cover of the other sites: none; site: two bonded surface atoms)", "what_changes": "the crystal", "here": "Al₀.₅Ga₀.₅N, at two bonded surface atoms (bare Ga and bare N)"}, {"series": "dissociative adsorption, as the reaction changes (crystal: Al₀.₅Ga₀.₅N; face: (10-10); cover of the other sites: none; at two bonded surface atoms (bare Ga and bare N))", "what_changes": "the reaction", "here": "Ga(CH₃)₃(g) → Ga(CH₃)₂* + CH₃*"}], "method": {"slab": "The slab has 6 atomic layers, and was built at the weighted mean of the r²SCAN+rVV10 lattice constants of GaN and AlN. Its atoms are in one fixed random arrangement, apart from the site's, and other arrangements would give other values. Its lowest two layers are held, as is the underside's ending of H. The top's reconstruction and cover were chosen, and weren't tested against others. For this record DFT relaxed all but the 48 held atoms of the slab's 112 (Al₂₃Ga₂₅N₄₈H₁₆), in a periodic cell of 12.56 by 10.15 Å at 90° (1.27 nm²) that is 25 Å high.", "dft": "Plane-wave PAW DFT in our DFT code, with a cutoff of 510 eV (around which the plane waves fade out), a 2×2 mesh of k-points shifted from Γ by 0.5 and 0.5 of a step, Gaussian smearing of 0.02 eV and a dipole correction. Each gas is one molecule in a box, at the same cutoff. Structures were converged on r²SCAN+rVV10's own forces, to 0.03 eV/Å unless a doubt says otherwise, by our optimiser, in which a learned potential only chooses the next point. Each energy is then a single point with a search for lower electronic states, magnetic ones included. The values in HSE06-D3(BJ), rev-vdW-DF2, RPBE and ωB97M-V are such single points on r²SCAN+rVV10's structures, and not those methods' own minima or saddles. RPBE has no dispersion term, so can put a state that dispersion binds, as it does a large adsorbed molecule, far too high.", "search": "Paths were searched with the potential PET-MAD (PET-MAD-S 1.6, learned from r²SCAN without spin), with D3(BJ) added. From 2 choices of reacting atoms it relaxed 80 poses with the bonds half made, tried to climb from 16 of them to saddles, and drove the bonds from 10 other starts, and found 6 paths, repeats included. The choices were of these sorts: Ga(CH₃)₂ goes to the Ga atom and CH₃ to the N atom; Ga(CH₃)₂ goes to the N atom and CH₃ to the Ga atom. One of the lowest paths was then tried in DFT. A lower path, or another reaction altogether, may exist. Any barrier between the gas and the path's start wasn't searched for in DFT.", "zero_point_terms": "They are harmonic, from the vibrations of 19 atoms at and around the reacting bonds, with all the others held. Each is for r²SCAN+rVV10's own states, and needn't suit a method whose value is between others."}, "known_errors": ["This sort of step missed our check against measurements. Against 3 measured activation energies of hydrides' and HCl's sticking on Si(001) and Ge(001), with zero-point terms added and the lowest of our mechanisms for each, r²SCAN+rVV10 was off by 0.33 eV on average (98% of their mean size), and too low in each. On the same structures the error was 0.26 eV (77%) in HSE06-D3(BJ), 0.21 eV (62%) in rev-vdW-DF2, 0.19 eV (57%) in RPBE. An apparent activation energy of sticking is only a rough measure of the saddle's energy from the gas.", "In 94 random steps of this kind, a second search with two to four times the tries found a path more than 0.1 eV lower, or one with no barrier, in 6, where barriers averaged 1.0 eV. Six slower ones hadn't ended, and neither search can find a mechanism that wasn't among its routes.", "On our structures, mostly of non-metals, VASP's single points repeated 133 of r²SCAN+rVV10's barriers to 0.008 eV on average (1% of their mean size), and 159 reaction energies to 0.012 eV (1%). A finer k-mesh moved such values by under 0.01 eV on average (under 1%), and by 0.17 eV at most.", "Energies are electronic ones, extrapolated to no smearing, with no zero-point, thermal or entropy terms and no spin–orbit coupling. They hold for this slab and coverage, and the slab's size wasn't varied for this case."], "reacting_bonds": {"site_and_mechanism": "Ga(CH₃)₂ goes to the N atom and CH₃ to the Ga atom", "bonds_to_form": ["Ga113–N6", "C114–Ga2"], "bonds_to_break": ["Ga113–C114"]}, "outcome": "No barrier was found along this path. DFT followed it downhill to the reacted state. It starts 0.45 eV below the reactants apart, with the gas's nearest atom 3.3 Å from one of the surface's. The gas can also stay whole, as the adsorbed complex, and the barrier from that is unknown.", "values": [{"quantity": "barrier from the path's start to its end", "definition": "No saddle was found, in r²SCAN+rVV10. The other methods didn't test that.", "eV": {"r²SCAN+rVV10": 0.0}}, {"quantity": "adsorption energy", "definition": "The energy of the adsorbed complex less that of the reactants apart. It's negative where the gas binds, before it reacts. Only places near the reacting sites were searched.", "eV": {"r²SCAN+rVV10": -2.0, "HSE06-D3(BJ)": -2.19, "rev-vdW-DF2": -1.67, "RPBE": -0.47, "ωB97M-V": -2.04}, "agreement": "The slab's 4 methods with dispersion agree on the sign, and span 0.52 eV, or 26% of r²SCAN+rVV10's value. RPBE, without dispersion, has the same sign as r²SCAN+rVV10.", "zero_point_term_to_add_eV": {"r²SCAN+rVV10": 0.08}}, {"quantity": "reaction energy", "definition": "The energy of the path's end less that of the reactants apart. It's negative where the step releases energy. The product is the minimum in which this path ends, and may not be the lowest.", "eV": {"r²SCAN+rVV10": -2.71, "HSE06-D3(BJ)": -2.87, "rev-vdW-DF2": -2.39, "RPBE": -1.29, "ωB97M-V": -2.75}, "agreement": "The slab's 4 methods with dispersion agree on the sign, and span 0.48 eV, or 18% of r²SCAN+rVV10's value. RPBE, without dispersion, has the same sign as r²SCAN+rVV10.", "zero_point_term_to_add_eV": {"r²SCAN+rVV10": 0.08}}], "states": {"about": "All of these are r²SCAN+rVV10's, unless a key names another method. An atom's number is its place in the cell, and a bonded neighbour is any atom within about 1.3 times the sum of the covalent radii, which at a saddle can be a mere contact. Energies count from the surface before the step, with any arriving gas far away. A slab's gap and edges are those of the whole thin slab at its k-points, surface states and underside included, so they aren't the material's own. Those points omit Γ, so they can overstate even the slab's gap, and serve only to compare states. Where a molecule has no bound empty level, its LUMO is a state of its box. The dipole is the whole cell's, and is positive where its positive end is on top.", "in_order": [{"state": "the surface before the step", "is": "a minimum", "bonded_neighbours_Å": {"Ga2": "N6 1.80, N23 1.89, N22 1.89", "N6": "Ga2 1.80, Al27 1.83, Al26 1.83"}, "bader_charges_e": {"Ga2": 1.54, "N6": -2.06}, "gap_eV": {"r²SCAN+rVV10": 2.95, "HSE06-D3(BJ)": 3.74}, "band_edges_from_the_vacuum_eV": {"r²SCAN+rVV10": {"highest_filled": -5.83, "lowest_empty": -2.88}, "HSE06-D3(BJ)": {"highest_filled": -6.25, "lowest_empty": -2.51}}, "dipole_e_Å": 0.53}, {"state": "the arriving gas", "is": "a molecule of GaC₃H₉", "lengths_Å": {"Ga113–C114": 1.96}, "bonded_neighbours_Å": {"Ga113": "C118 1.96, C114 1.96, C122 1.96", "C114": "H116 1.09, H117 1.09, H115 1.09, Ga113 1.96"}, "bader_charges_e": {"Ga113": 1.31, "C114": -0.41}, "homo_lumo_gap_eV": {"r²SCAN+rVV10": 5.45, "HSE06-D3(BJ)": 6.18}}, {"state": "the adsorbed complex", "is": "a minimum off the path, the lowest that was found with the gas whole, which may lie at another site", "energy_eV": -2.0, "lengths_Å": {"Ga113–C114": 1.96, "Ga113–N6": 2.05, "C118–Al10": 2.22}, "bonded_neighbours_Å": {"N6": "Ga2 1.87, Ga113 2.05, Al27 1.89, Al26 1.92", "Al10": "N14 1.79, N30 1.89, N31 1.92, C118 2.22", "Ga113": "C114 1.96, C122 2.04, C118 2.14, N6 2.05", "C114": "H115 1.09, H116 1.09, H117 1.09, Ga113 1.96", "C118": "H120 1.10, H121 1.10, H119 1.10, Ga113 2.14, Al10 2.22"}, "bader_charges_e": {"N6": -2.01, "Al10": 2.48, "Ga113": 1.41, "C114": -0.4, "C118": -0.72, "sum over the atoms from the gas": -0.21}, "gap_eV": {"r²SCAN+rVV10": 2.53, "HSE06-D3(BJ)": 3.39}, "dipole_e_Å": 0.74, "other_bonds_since_the_reactants": "Al10–C118 formed"}, {"state": "the path's start", "is": "no minimum, but the point from which DFT's free relaxation began, as the potential's search placed it", "energy_eV": -0.45, "lengths_Å": {"Ga113–N6": 3.67, "C114–Ga2": 3.58, "Ga113–C114": 1.97}}, {"state": "the path's end", "is": "a minimum", "energy_eV": -2.71, "lengths_Å": {"Ga113–N6": 1.86, "C114–Ga2": 1.97, "Ga113–C114": 3.41}, "bonded_neighbours_Å": {"Ga2": "N22 1.96, N23 1.96, N6 2.01, C114 1.97", "N6": "Ga113 1.86, Ga2 2.01, Al27 1.89, Al26 1.90", "Ga113": "N6 1.86, C122 1.93, C118 2.06", "C114": "H115 1.09, H117 1.09, H116 1.09, Ga2 1.97"}, "bader_charges_e": {"Ga2": 1.56, "N6": -2.03, "Ga113": 1.42, "C114": -0.41, "sum over the atoms from the gas": 0.04}, "gap_eV": {"r²SCAN+rVV10": 2.66, "HSE06-D3(BJ)": 3.5}, "dipole_e_Å": 0.93, "other_bonds_since_the_reactants": "Al10–C118 formed"}]}, "structures": {"about": "Positions in Å of the reacting groups and the atoms that hold them, with the vacuum along +z. The slab is periodic in its plane, so two bonded atoms may be printed a cell apart. The minima and saddles are r²SCAN+rVV10's.", "the path's start": "Ga2 4.71 2.68 13.64; N6 4.71 4.48 13.79; Al10 4.72 7.68 13.57; N22 3.16 1.88 12.90; N23 6.27 1.83 12.98; Al26 3.15 5.03 12.99; Al27 6.27 5.04 13.00; Ga113 4.95 3.90 17.40; C114 4.61 1.97 17.15; H115 4.61 1.57 18.17; H116 3.63 1.72 16.73; H117 5.38 1.42 16.61; C118 3.42 5.06 17.78; H119 2.69 5.04 16.97; H120 2.92 4.67 18.67; H121 3.71 6.09 17.98; C122 6.79 4.50 17.76; H123 6.83 4.92 18.77; H124 7.51 3.69 17.69; H125 7.09 5.28 17.07", "the path's end": "Ga2 4.69 2.48 13.98; N6 4.74 4.48 13.78; Al10 4.70 7.66 13.72; N22 3.18 1.92 12.88; N23 6.24 1.85 12.97; Al26 3.14 5.04 12.93; Al27 6.30 5.03 12.88; Ga113 5.14 5.24 15.43; C114 4.48 1.92 15.86; H115 5.43 1.69 16.34; H116 3.96 2.67 16.47; H117 3.89 1.01 15.86; C118 4.34 7.08 15.90; H119 3.52 6.57 16.42; H120 5.03 7.46 16.66; H121 3.84 7.99 15.53; C122 6.09 4.67 17.02; H123 5.40 4.58 17.86; H124 6.58 3.72 16.85; H125 6.84 5.42 17.26"}, "run_times": ["relaxations with the learned potential PET-MAD and D3(BJ) (112 atoms): 29 s on 8 vCPUs (AMD EPYC).", "search for the step's paths with the learned potential PET-MAD and D3(BJ) (125 atoms): 3,063 s on 16 vCPUs (AMD EPYC).", "r²SCAN+rVV10 relaxation in our DFT code, with the learned potential PET-MAD choosing the steps, 2 runs (112 to 125 atoms): 68 to 145 s each on 16 vCPUs (AMD EPYC).", "r²SCAN+rVV10 single point in our DFT code, with a search for lower electronic states, 4 runs (112 to 125 atoms): 110 to 172 s each on 16 vCPUs (AMD EPYC, Intel Xeon).", "r²SCAN+rVV10 relaxation of a molecule in our DFT code, with the learned potential PET-MAD choosing the steps (13 atoms): 19 s on 8 vCPUs (AMD EPYC).", "r²SCAN+rVV10 single point of a molecule in our DFT code, with a search for lower electronic states (13 atoms): 30 s on 8 vCPUs (AMD EPYC).", "r²SCAN+rVV10 search for saddles and their ends in our DFT code, with the learned potential PET-MAD choosing the steps (125 atoms): 391 s on 16 vCPUs (AMD EPYC).", "rev-vdW-DF2 single point of a molecule in our DFT code, with a search for lower electronic states (13 atoms): 15 s on 8 vCPUs (AMD EPYC).", "RPBE single point of a molecule in our DFT code, with a search for lower electronic states (13 atoms): 14 s on 8 vCPUs (AMD EPYC).", "HSE06-D3(BJ) single point of a molecule in our DFT code, with a search for lower electronic states (13 atoms): 25 s on 8 vCPUs (AMD EPYC).", "ωB97M-V single point of a molecule in our DFT code, with a search for lower electronic states (13 atoms): 55 s on 8 vCPUs (AMD EPYC).", "rev-vdW-DF2 single point in our DFT code, with a search for lower electronic states (112 atoms): 97 s on 16 vCPUs (AMD EPYC).", "RPBE single point in our DFT code, with a search for lower electronic states (112 atoms): 245 s on 16 vCPUs (Intel Xeon).", "HSE06-D3(BJ) single point in our DFT code, with a search for lower electronic states (112 atoms): 534 s on 16 vCPUs (AMD EPYC).", "ωB97M-V single point in our DFT code, with a search for lower electronic states (112 atoms): 2,618 s on 16 vCPUs (AMD EPYC).", "rev-vdW-DF2 single points on 2 structures in our DFT code, with a search for lower electronic states (125 atoms): 257 s on 16 vCPUs (Intel Xeon).", "RPBE single points on 2 structures in our DFT code, with a search for lower electronic states (125 atoms): 132 s on 16 vCPUs (AMD EPYC).", "HSE06-D3(BJ) single points on 2 structures in our DFT code, with a search for lower electronic states (125 atoms): 1,751 s on 16 vCPUs (AMD EPYC).", "ωB97M-V single points on 2 structures in our DFT code, with a search for lower electronic states (125 atoms): 6,955 s on 16 vCPUs (Intel Xeon).", "r²SCAN+rVV10 force constants by finite differences in our DFT code, 3 runs (112 to 125 atoms): 882 to 1,557 s each on 16 vCPUs (AMD EPYC, Intel Xeon).", "r²SCAN+rVV10 force constants by finite differences in our DFT code (13 atoms): 217 s on 8 vCPUs (AMD EPYC)."]}